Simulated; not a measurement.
{"formula": "CaFeSi2O6", "space_group": "P-1", "property": "effective masses", "method": {"name": "r²SCAN+U without spin–orbit coupling or phonons, as the bare bands' conductivity masses, averaged over each edge's carriers at 300 K", "program": "The DFT code and BoltzTraP2 26.3.1"}, "notes": ["A carrier's mass is the harmonic mean over directions.", "The distance to the next band is the least at one k-point, among the states within 0.1 eV of the edge.", "A density-of-states mass is that of one band with both spins which would hold as many carriers.", "The moments are held in their order, which a real crystal may have lost at 300 K. Another order, even of nearly the same energy, can halve or double a heavy mass.", "Values are capped at 50 mₑ. A heavier mass is only rough, and the interpolation's noise can make it far too light.", "These masses can depend strongly on the U, and with the same U two codes differed by a quarter in one of our tests. Real carriers in such a crystal may hop as small polarons, which are left out.", "Coordinates of k are in the reciprocal axes of the conventional cell.", "The remaining notes are on the crystal's structure and ground state.", "In our tests on oxides, the gap in r²SCAN with a U missed measured ones by 0.5 eV on average, and was about as often too wide as too narrow.", "r²SCAN+U can choose the wrong magnetic order, or give one to a crystal that really has none."], "caution": "Some of these results are doubtful; see the notes after them.", "structure": {"cell": {"a": 7.102, "b": 7.669, "c": 7.722, "alpha": 78.8, "beta": 63.49, "gamma": 75.67}, "sites": [["Ca", "1a", 0, 0, 0], ["Ca", "2i", 0.0664, 0.306, 0.2536], ["Fe", "1d", 0.5, 0, 0], ["Fe", "2i", 0.4425, 0.7116, 0.755], ["Si", "2i", 0.1964, 0.6765, 0.2351], ["Si", "2i", 0.2532, 0.3287, 0.7737], ["Si", "2i", 0.3094, 0.8939, 0.4541], ["O", "2i", 0.047, 0.3252, 0.7317], ["O", "2i", 0.1606, 0.7775, 0.4207], ["O", "2i", 0.2011, 0.9055, 0.6859], ["O", "2i", 0.2343, 0.5323, 0.8047], ["O", "2i", 0.2411, 0.1849, 0.961], ["O", "2i", 0.3045, 0.4687, 0.2479], ["O", "2i", 0.3051, 0.8038, 0.0389], ["O", "2i", 0.342, 0.0716, 0.3028], ["O", "2i", 0.4636, 0.2507, 0.583]], "relaxed_in": "r²SCAN+U (U = 2.5 eV on Fe)", "starting_structure": "a calculated one from the Open Quantum Materials Database"}, "values": {"electron_mass_mₑ": 0.52, "electron_masses_by_direction_mₑ": {"at 19° from a": 0.51, "at 16° from [11−1]": 0.53, "at 12° from [1−1−1]": 0.54}, "electron_density_of_states_mass_mₑ": 0.32, "effective_density_of_conduction_states_at_300_K_per_cm3": 4.4e+18, "conduction_bottom_at": "Γ", "distance_to_the_next_conduction_band_of_its_spin_eV": 2.07, "distance_to_the_conduction_bottom_of_the_other_spin_eV": 0.12, "hole_mass_mₑ": "over 50", "hole_masses_by_direction_mₑ": {"at 13° from [011]": "over 50", "at 12° from [11−1]": "over 50", "at 9° from [1−10]": "over 50"}, "hole_density_of_states_mass_mₑ": 19, "effective_density_of_valence_states_at_300_K_per_cm3": 2.1e+21, "valence_top_at": "zone-boundary point k = (0, 0.5, 0)", "distance_to_the_next_valence_band_of_its_spin_eV": 0.0, "distance_to_the_valence_top_of_the_other_spin_eV": 1.27}, "ground_state": {"method": "r²SCAN+U", "program": "dft", "energy_above_hull_meV_per_atom": 8, "magnetic_order": "ferromagnetic", "kind_of_order_is_decided_in_this_method": false}, "notes_on_the_results": {"notes": ["Holes, whose edge lies at the zone-boundary point k = (0, 0.5, 0): 64 mₑ at 13° from [011], 190 at 12° from [11−1] and 530 at 9° from [1−10], with a harmonic mean of 130. Their density-of-states mass, that of one band with both spins which would hold as many carriers as all their valleys do, is 19.1 mₑ. At the edge's own wavevector, the next band of its spin lies 0.05 eV lower. Among the states within 0.1 eV of the edge, that vertical distance falls to zero. The other spin's edge lies about 1.27 eV lower.", "The remaining notes are on the crystal's structure and ground state.", "The crystal lies 8 meV per atom above another structure of this formula, a measured one (COD 9010072) in space group C2/c.", "The magnetic order is undecided, since the lowest states are too close to rank with confidence.", "The gap depends on the order: in r²SCAN+U and on the same k-points, another state, with opposed spins and no net moment, has a gap that is 0.08 eV wider."], "on_the_method": {"known_error": "We have no test on magnets or on bands as narrow as its holes', whose masses depend strongly on the functional and the U, and whose real carriers often hop as small polarons."}}, "run_times": {"this_property": ["r²SCAN+U single point with band energies, 6 runs (30 atoms, 120 k-points, spin-polarised): from 31 s (bands at 1 k-point) to 1.9 min (bands at 320 k-points) on 16 vCPUs, summing to 7.5 min.", "BoltzTraP2, band interpolation and Boltzmann transport (30 atoms, 8 bands, 376 irreducible k-points): 10 s on 4 vCPUs (AMD EPYC).", "Together these used 2.0 vCPU-hours."]}}